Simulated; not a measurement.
{"film": "amorphous In–Ga oxide (In:Ga = 1:5)", "defect": "two H in an oxygen vacancy", "method": "Plane-wave PAW DFT in VASP 6.6.1, with the potentials In_d, Ga_d_GW, Zn, O and H, at 450 eV, in a periodic amorphous cell of about 72 metal atoms, made self-consistent at the one k-point (¼, ¼, ¼). Each run begins with a rough one in PBEsol, which in a charged cell gives a BRMIX warning, as it starts from neutral atoms. Every run is a single point at a structure that r²SCAN relaxed in our DFT code, in a cell that a learned potential had quenched. A defect's structure is a minimum from a search about one site. It needn't be the lowest there, nor its charge the stable one. The cell has one defect for about 100 O, and a uniform background cancels any charge. Its O are matched to the perfect film's by the least movement, which also names any vacant site, and a distance from the defect is from the nearest of that site and its H. r²SCAN and LAK are meta-GGAs, and HSE06 is a screened hybrid. A shift is a core electron's binding energy, as XPS sees it, less its element's mean in the perfect cell. An initial-state shift has no hole, and is that of the depth of r²SCAN's 1s level, for the metals too. A shift with the hole comes from the cost in total energy of taking an electron from one atom's O 1s, In 3d, Ga 2p or Zn 2p shell and out of the cell, while the valence electrons relax, without spin, and the atoms and the other core electrons are held. That cost less the 1s level's depth is set against its mean over eight O, or two atoms of that metal, drawn at random from the perfect cell, and the difference is added to the initial-state shift. A defect's cell is aligned with the perfect one on the levels of the half of the atoms that lie furthest from the defect. The atoms described are any hydroxyl's O, the nearest metal to any H on metal and, where electrons are trapped, the nearby metal or pair of metals whose spheres gain most s electrons in r²SCAN. Beside an H, those must also match the metals that hold the electrons in our DFT code. If that leaves no O or no metal, the most changed one is added, which is that within 4 Å whose 1s level the defect moves most, up or down. In, Ga and Zn count as bonded to O within 2.65, 2.35 and 2.5 Å, and to H within 2.45, 2.2 and 2.25, and H to O within 1.3.", "film's_making": "The film is modelled by 8 cubic, periodic and stoichiometric cells of 180 atoms, with no surface and no hydrogen of their own. A learned potential cooled each from a melt, at 10 K/ps from 1,900 to 700 K, at no pressure. r²SCAN relaxed the cells to zero pressure, though a cube keeps a shear stress of about 1 GPa, and aged them: it put a vacancy (neutral, and +2) or a proton at each O, or a hydride beside each metal atom, relaxed, undid that and relaxed again, and kept any form that was over 0.04 eV lower with no O–O or metal–metal bond. A wider search can still find lower ones. A sputtered or ALD film isn't made so, and its structure may differ.", "known_errors": "An initial-state shift can have the wrong sign beside a defect: in our first 450 or so defects, r²SCAN's hole added 0.4 to 1.0 eV at a hydroxyl, and took 0.3 to 1.0 eV from a metal with trapped electrons, 0.2 ± 0.1 from a hydride's metal and 0.1 ± 0.2 from an O beside a vacancy. Beside a charged defect that was alone, with no free carriers, the shifts would be roughly 0.2 eV higher for each positive charge and lower for each negative one, which can be 100% of them, and that isn't added. The few drawn atoms leave the zero of the shifts with a hole unsure by about 0.04 eV, or 8% of a shift of 0.5 eV. In five defects' cells, a cutoff of 600 eV or four k-points moved r²SCAN's shifts by at most 0.01 eV, or 2% of their mean size. Between gases, such shifts were within about 5% of those of PySCF with all electrons, though each metal had only two or three gases. No larger cell was tried, and no second code has repeated a film.", "lab_check": "Against hydroxyls' measured O 1s shifts in eight crystalline hydroxides and oxyhydroxides, r²SCAN's were 14% (0.16 eV) off on average, mostly too small, which passes our bar of 25%. LAK's and HSE06's were 12% off. In amorphous InGaZnO₄, ZnGa₂O₄ and ZnAl₂O₄, seven separations of O 1s from a metal's line, less the same in that metal's own oxide, were 92% (0.23 eV) off in r²SCAN, which misses that bar, though the sources themselves scatter by 0.1 to 0.3 eV. The shifts of metal–metal bonds in GaSe and InSe had the right sign and were 33% too small, but are too few for a test. No shift at a vacancy or a hydride was checked.", "series": "XPS shifts: pairs of H in oxygen vacancies in amorphous In–Ga oxide (In:Ga = 1:5)", "cell": {"name": "cell 4, site 140", "atoms_with_no_defect": "In12 Ga60 O108", "side_Å": 13.06, "film's_density_g/cm³": 5.5}, "charge": "+2", "hydrogen_is": "one H on metal and a hydroxyl", "metals_about_the_vacant_site_in_the_perfect_film": "Ga3", "atoms_within_4_Å_of_the_defect_or_described_below,_by_their_numbers_in_this_cell,_xyz_in_Å": "the vacant site: 0.42 0.02 -0.20; H 179: 0.00 0.00 0.00; H 180: -0.18 1.04 -2.60; O 157: -0.82 1.43 -3.21; Ga 15: 0.04 0.61 1.59; Ga 40: -0.74 -1.44 -0.55; O 159: 0.66 -0.84 -2.75; Ga 34: -2.32 0.23 -3.33; O 91: 2.12 1.82 -2.32; In 4: -1.16 3.46 -2.70; Ga 23: 2.28 0.03 -2.68; O 127: 0.65 -2.63 -0.77; Ga 46: 0.42 -0.68 -4.68; O 151: -1.47 -2.13 1.08; O 126: -1.64 0.34 2.28; O 140: 1.25 -0.44 2.52; O 137: 0.23 2.40 1.52; O 164: -2.03 -1.05 -1.80; O 143: -1.85 2.87 -0.75; O 106: -1.55 -0.93 -4.60; O 101: 2.30 0.09 -4.54; O 169: 0.58 4.32 -2.10; O 123: -3.67 0.98 -2.19; Ga 48: 2.06 3.47 -1.37; O 117: 3.56 -0.76 -1.68; O 103: 1.73 2.81 -5.21; Ga 32: 2.96 2.64 -3.87; Ga 29: 2.78 -1.43 2.34; O 121: -3.32 1.35 -4.65; Ga 54: -1.92 -1.50 2.88; O 95: -0.99 3.78 -5.15; O 96: -0.02 0.12 -6.32; Ga 59: 0.93 -2.79 -2.80; Ga 44: 1.27 -3.68 0.60; Ga 17: -3.47 2.02 -0.67; O 131: 3.88 -1.59 0.87", "about_this_form": ["A wider search in r²SCAN has since found a lower form at this site and charge.", "The perfect film here is a lower form of the cell, to which the search for this defect led, though the drawn atoms are the first form's."], "atoms": [{"line": "O 1s of atom 157", "is": "a hydroxyl's O", "neighbours_(and_how_many_O_each_metal_has)": "Ga at 1.92 Å (5 O), In at 2.12 Å (5 O); H at 0.968 Å", "from_the_defect_Å": 0.97, "in_the_perfect_film": "Ga at 1.85 Å (5 O), In at 2.06 Å (5 O), Ga at 2.34 Å (6 O)", "moved_from_there_Å": 0.35, "initial-state_shift_in_r²SCAN_eV": 1.31, "of_which_the_change_from_the_perfect_film_eV": 1.79, "shift_with_the_hole_eV": {"r²SCAN": 1.95, "LAK": 2.09, "HSE06": 1.97}}, {"line": "Ga 2p of atom 15", "is": "the nearest metal to an H on metal", "neighbours": "O at 1.80, 1.83 and 1.85 Å; H at 1.71 Å; nearest metal Ga at 3.04 Å", "from_the_defect_Å": 1.71, "in_the_perfect_film": "O at 1.80, 1.86, 1.87 and 1.87 Å; nearest metal Ga at 3.06 Å", "moved_from_there_Å": 0.15, "initial-state_shift_in_r²SCAN_eV": 0.61, "of_which_the_change_from_the_perfect_film_eV": 0.55, "shift_with_the_hole_eV": {"r²SCAN": 0.39, "LAK": 0.4, "HSE06": 0.41}}], "other_atoms_within_4_Å": {"columns": "the atom (and its neighbours), its distance from the defect in Å, its initial-state shift in r²SCAN, and the change in that from the perfect film, in eV", "rows": ["Ga 40 (3 O and 1 H, was 4 O) 1.71 0.96 0.57", "O 159 (Ga3) 2.07 0.51 0.48", "Ga 34 (5 O) 2.40 0.50 0.52", "O 91 (Ga3) 2.44 0.90 0.17", "In 4 (5 O) 2.61 0.71 0.24", "Ga 23 (4 O) 2.66 0.58 0.08", "O 127 (Ga3) 2.72 0.43 0.49", "Ga 46 (5 O, was 6 O) 2.77 0.23 0.25", "O 151 (Ga3) 2.81 0.60 0.13", "O 126 (Ga3) 2.83 0.00 0.13", "O 140 (InGa2) 2.85 0.55 0.21", "O 137 (InGa2) 2.85 -0.13 0.33", "O 164 (Ga3) 2.91 0.30 0.29", "O 143 (In2Ga) 3.09 0.22 0.12", "O 106 (Ga4) 3.13 0.33 0.39", "O 101 (Ga3) 3.29 0.53 0.38", "O 169 (InGa2) 3.40 0.62 0.27", "O 123 (Ga3) 3.52 0.26 0.16", "Ga 48 (4 O) 3.52 0.60 0.70", "O 117 (Ga3) 3.56 0.94 0.26", "O 103 (InGa2) 3.69 -0.01 0.17", "Ga 32 (4 O) 3.74 0.24 0.28", "Ga 29 (4 O) 3.76 0.60 0.04", "O 121 (Ga3) 3.77 -0.10 0.27", "Ga 54 (5 O) 3.78 0.27 -0.01", "O 95 (In2Ga2) 3.83 0.66 0.15", "O 96 (In2Ga2) 3.84 0.47 0.27", "Ga 59 (5 O) 3.87 0.00 0.36", "Ga 44 (4 O) 3.88 0.54 0.10", "Ga 17 (4 O) 3.94 -0.28 0.02", "O 131 (Ga3) 3.97 0.88 0.12"]}, "initial-state_shifts_in_r²SCAN_of_the_cell's_106_O_other_than_a_hydroxyl's": {"mean_change_from_the_perfect_film_of_the_19_within_4_Å_eV": 0.25, "greatest_eV": {"here": 0.94, "at_the_same_sites_in_the_perfect_film": 0.94}, "number_over_+0.8_eV": {"here": 6, "at_the_same_sites_in_the_perfect_film": 3}}, "rough_addition_to_the_shifts_beside_the_defect_if_it_were_alone,_with_no_background_or_free_carriers,_as_a_point_charge_in_the_film's_calculated_static_permittivity_eV": 0.44, "mean_seconds_for_one_hole_on_16_vCPUs,_with_the_last_two_starting_from_r²SCAN's_orbitals": {"the start in PBEsol": 262, "r²SCAN": 364, "LAK": 449, "HSE06": 2530}, "run_times": ["r²SCAN ground state, with core levels and field gradients, in VASP, 2 runs (180 to 181 atoms): 577 to 1,061 s each on 16 vCPUs (AMD EPYC, Intel Xeon).", "single points with a core hole in r²SCAN, then LAK, then HSE06, in VASP, 2 runs (181 atoms): 3,484 to 3,727 s each on 16 vCPUs (AMD EPYC, Intel Xeon).", "LAK ground state, with core levels and field gradients, in VASP (181 atoms): 750 s on 16 vCPUs (AMD EPYC).", "HSE06 ground state, with core levels and field gradients, in VASP (181 atoms): 4,333 s on 16 vCPUs (Intel Xeon)."]}